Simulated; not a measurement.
{"material": "amorphous SiO₂/largely crystalline HfO₂ with an oxide layer of 50% Ag and 50% Sn", "family": "dipole layers between amorphous silica and largely crystalline hafnia", "design": {"dopant": "Ag", "codopant": "Sn", "share": 50}, "added_cations_1e14_per_cm2": {"Ag": 3.63, "Sn": 3.63}, "method": "Learned potentials made this structure. NEP89 quenched the two films, and PET-MAD relaxed them, and then, with every mass set to 25 u, melted the middle of the stack at 5000 K, held it at 3200 K for 4.5 ps, cooled it to 1400 K in 9 ps and then to 100 K, and relaxed it. r²SCAN at 500 eV (PAW, Γ point, dipole correction) then relaxed it for up to 12 steps, towards 0.12 eV/Å. Atoms tagged 0 stayed where the potentials put them, and those tagged 2 moved as one body. The undoped stacks' and crystalline oxides' values were calculated beforehand in the DFT code, with the same PAW files. A threshold shift is the vacuum step of a blank, which is the same stack with a layer of HfO₂, less this stack's.", "check_against_measurements": "This method missed its check: for six elements, differences between mean shifts were 0.32 V off, where 0.25 was allowed and predicting no change gives 0.44. That supports a large change's direction, and not its size. The other quantities are unchecked. No measured shift was compared for Ag. No measured shift was compared for Sn.", "limits": "There is no silicon channel, gate metal or fixed charge, and the layer was put at the interface by hand. The potentials have no explicit long-range electrostatics. PET-MAD's energies favour large dipoles more than r²SCAN's do, so it probably exaggerates differences between layers. The slab's free faces can set its gap. The melt's height is fixed by an assumed volume for each oxide, which the added thickness mostly repeats.", "note": "This is one small glass. Its step scatters from glass to glass by 0.6 to 1.2 V, depending on the layer, so only the mean of many is a prediction. A state's shares are as the DFT code divides it among the atoms, and another division would give other shares.", "zero_of_the_shifts": "The blank only adds HfO₂ to HfO₂, which should shift nothing, yet its vacuum step lies 0.26 ± 0.05 V from that of the stack with no layer, for an unknown cause. So the zero of these shifts is unsure by about that much, and those from the blank were mostly more negative than the measured ones.", "threshold_shift_of_all_cells_V": {"mean": -0.548, "standard_error": 0.089, "cells": 108, "mean_from_the_stack_with_no_layer": -0.274}, "r2SCAN": {"vacuum_step_hafnia_less_silica_eV": -1.356, "slab_gap_eV": 2.346, "highest_filled_state_shares": {"O": 0.37, "Si": 0.0, "Hf": 0.01, "Ag": 0.6, "Sn": 0.01}, "lowest_empty_state_shares": {"O": 0.53, "Si": 0.02, "Hf": 0.05, "Ag": 0.2, "Sn": 0.2}, "threshold_shift_V": -0.539, "largest_force_left_eV_per_angstrom": 0.118, "dopants": {"Ag": {"effective_coordination_number": 2.63, "oxygen_bond_angstrom": 2.276, "share_of_its_oxygens_on_Si": 0.22, "share_of_its_oxygens_on_Hf": 0.78}, "Sn": {"effective_coordination_number": 5.48, "oxygen_bond_angstrom": 2.07, "share_of_its_oxygens_on_Si": 0.21, "share_of_its_oxygens_on_Hf": 0.79}}, "Si_O_Si_bridges": 45, "oxygens_on_one_Si": 6, "O_O_bonds": 0}, "structure_from_the_learned_potentials": {"cell_angstrom": [10.5, 10.5, 29.0], "elements": "O O O O Si Si O Si Si Si Si O O Si O O O O Si O O O Si O O O Si Si O Si Si Si Si O O O O Si O O O Si O Si O O O O Si O O O O O O Si Si O Si O O O O O Si O O O O Si O O Hf O O O O O O O O O O O O O O Hf O Hf O Hf O O Hf O O O O O Hf Hf O Hf O O O O O Hf O Hf Hf Hf O Hf O Hf O Hf O O O O O O Hf Hf Hf O Hf O O O Hf Hf Hf O O O O Hf Hf O O Ag O Ag O Ag O Sn O O O O O Sn O Sn Sn Ag", "tags": "111001101011111101001001001001000101011101111011100000110100111010100101112111121122211222112212121121212222222112221212121211122212112121121112111111111111111111", "positions_angstrom": [[1.82, 4.075, 11.2], [10.049, 8.148, 11.798], [9.247, 4.886, 14.997], [1.158, 9.436, 7.312], [10.282, 9.322, 8.118], [7.22, 4.73, 11.428], [0.09, 0.175, 17.552], [3.871, 9.848, 6.626], [2.05, 3.41, 12.674], [7.702, 5.45, 6.577], [3.897, 0.202, 9.503], [4.072, 6.663, 10.729], [0.864, 6.364, 10.544], [9.048, 5.978, 13.781], [4.978, 8.31, 15.197], [6.478, 10.434, 12.762], [6.388, 6.367, 6.378], [1.677, 1.862, 12.529], [8.786, 3.986, 8.971], [4.925, 8.612, 6.456], [10.324, 4.305, 9.345], [4.45, 1.598, 8.948], [5.206, 7.167, 7.139], [1.074, 10.012, 12.099], [5.641, 7.363, 8.704], [8.546, 9.056, 5.538], [3.86, 7.097, 12.269], [4.771, 2.083, 7.434], [7.656, 3.997, 5.843], [1.2, 4.898, 9.954], [1.164, 9.407, 5.7], [3.706, 4.853, 8.034], [9.131, 0.048, 5.941], [4.922, 4.876, 9.125], [3.899, 6.18, 7.099], [8.022, 3.787, 10.392], [9.299, 10.493, 7.571], [8.015, 0.528, 13.042], [5.869, 4.009, 11.92], [4.423, 5.9, 13.231], [9.624, 7.906, 7.658], [10.199, 9.672, 11.307], [2.262, 7.384, 12.507], [4.935, 4.335, 13.206], [5.006, 10.053, 10.507], [0.422, 7.996, 5.292], [2.587, 0.567, 10.36], [6.726, 6.106, 10.724], [5.374, 6.264, 9.848], [3.931, 3.467, 7.202], [6.352, 2.299, 7.302], [4.395, 0.877, 6.391], [0.125, 0.099, 5.234], [2.744, 9.601, 5.441], [2.043, 2.656, 16.257], [2.306, 0.527, 11.951], [9.46, 7.758, 6.022], [0.009, 6.198, 13.159], [7.792, 2.586, 6.648], [8.871, 6.288, 5.802], [4.836, 8.356, 12.499], [5.811, 3.977, 14.515], [8.074, 5.112, 12.777], [8.246, 1.367, 5.659], [5.068, 9.914, 12.139], [8.867, 2.793, 7.86], [3.629, 3.425, 13.064], [2.251, 5.004, 8.733], [7.91, 5.144, 8.183], [0.727, 7.053, 11.995], [3.472, 9.816, 8.214], [10.416, 9.6, 9.699], [7.777, 3.34, 14.836], [8.262, 7.61, 18.254], [1.369, 9.424, 23.763], [5.783, 7.75, 18.03], [8.213, 0.768, 18.197], [5.564, 2.392, 19.863], [3.042, 5.99, 20.064], [6.611, 5.926, 23.765], [2.999, 9.42, 20.073], [0.437, 4.145, 17.867], [1.683, 7.674, 21.946], [9.426, 9.429, 23.713], [9.423, 5.933, 23.72], [7.574, 9.438, 16.465], [2.832, 0.628, 18.137], [5.464, 0.676, 23.334], [4.214, 4.183, 21.753], [8.056, 5.929, 22.244], [8.342, 2.407, 20.11], [4.397, 7.668, 19.607], [4.213, 0.676, 21.748], [6.939, 4.178, 21.95], [7.002, 5.872, 18.323], [6.938, 0.677, 21.949], [2.967, 7.742, 18.11], [4.169, 5.936, 23.711], [8.331, 5.862, 20.088], [1.529, 5.79, 16.193], [5.468, 4.178, 23.337], [4.358, 0.665, 19.636], [6.938, 7.678, 21.952], [4.44, 4.186, 19.652], [1.687, 0.676, 21.946], [9.466, 0.678, 21.759], [9.425, 2.427, 23.714], [6.612, 9.428, 23.766], [1.684, 4.18, 21.94], [2.801, 9.425, 22.23], [4.17, 9.429, 23.703], [9.65, 0.658, 19.654], [1.681, 9.392, 18.442], [0.221, 0.676, 23.341], [9.465, 4.18, 21.761], [5.463, 7.677, 23.338], [8.767, 10.442, 14.357], [0.222, 4.176, 23.341], [5.558, 5.923, 19.79], [0.219, 7.675, 23.344], [0.336, 9.456, 19.909], [1.368, 5.922, 23.764], [8.301, 9.442, 20.086], [1.368, 2.43, 23.757], [8.214, 4.107, 18.151], [3.067, 2.423, 20.046], [9.625, 4.115, 19.581], [2.804, 5.927, 22.232], [8.054, 9.428, 22.242], [4.171, 2.428, 23.702], [1.888, 2.516, 18.252], [6.612, 2.427, 23.761], [6.976, 5.976, 16.305], [2.997, 4.255, 18.224], [8.056, 2.427, 22.24], [9.664, 7.608, 19.652], [2.803, 2.429, 22.228], [0.321, 5.87, 19.742], [0.342, 2.292, 19.582], [9.466, 7.674, 21.76], [0.477, 7.732, 17.994], [1.741, 5.962, 18.286], [6.969, 9.375, 18.505], [4.213, 7.676, 21.75], [1.173, 4.048, 13.812], [4.182, 3.473, 16.08], [7.874, 2.137, 13.288], [10.052, 7.528, 16.003], [5.692, 4.094, 17.969], [3.314, 6.923, 15.556], [5.682, 0.614, 18.04], [8.945, 0.633, 16.238], [7.191, 2.064, 16.229], [9.633, 2.489, 15.645], [3.717, 0.17, 12.702], [8.399, 7.365, 14.324], [5.508, 9.424, 19.942], [0.621, 3.976, 15.704], [8.936, 0.094, 11.744], [6.803, 7.776, 15.595], [6.906, 2.437, 18.304], [4.652, 10.198, 16.251]]}, "structure_after_r2SCAN": {"cell_angstrom": [10.5, 10.5, 29.0], "elements": "O O O O Si Si O Si Si Si Si O O Si O O O O Si O O O Si O O O Si Si O Si Si Si Si O O O O Si O O O Si O Si O O O O Si O O O O O O Si Si O Si O O O O O Si O O O O Si O O Hf O O O O O O O O O O O O O O Hf O Hf O Hf O O Hf O O O O O Hf Hf O Hf O O O O O Hf O Hf Hf Hf O Hf O Hf O Hf O O O O O O Hf Hf Hf O Hf O O O Hf Hf Hf O O O O Hf Hf O O Ag O Ag O Ag O Sn O O O O O Sn O Sn Sn Ag", "tags": "111001101011111101001001001001000101011101111011100000110100111010100101112111121122211222112212121121212222222112221212121211122212112121121112111111111111111111", "positions_angstrom": [[1.724, 4.008, 11.184], [9.979, 8.032, 11.877], [9.118, 4.472, 14.922], [1.158, 9.436, 7.312], [10.282, 9.322, 8.118], [7.104, 4.579, 11.372], [-0.276, -0.386, 17.514], [3.871, 9.848, 6.626], [1.896, 3.254, 12.616], [7.702, 5.45, 6.577], [3.872, 0.202, 9.497], [4.012, 6.687, 10.704], [0.841, 6.335, 10.557], [8.957, 5.617, 13.752], [4.709, 7.568, 15.166], [6.389, 10.28, 12.723], [6.388, 6.367, 6.378], [1.479, 1.723, 12.425], [8.786, 3.986, 8.971], [4.925, 8.612, 6.456], [10.309, 4.312, 9.334], [4.45, 1.598, 8.948], [5.206, 7.167, 7.139], [1.085, 9.822, 12.042], [5.641, 7.363, 8.704], [8.546, 9.056, 5.538], [3.783, 6.972, 12.284], [4.771, 2.083, 7.434], [7.656, 3.997, 5.843], [1.184, 4.885, 9.942], [1.164, 9.407, 5.7], [3.706, 4.853, 8.034], [9.131, 0.048, 5.941], [4.906, 4.876, 9.128], [3.899, 6.18, 7.099], [7.96, 3.7, 10.328], [9.299, 10.493, 7.571], [7.906, 0.344, 13.077], [5.772, 3.797, 11.821], [4.384, 5.69, 13.101], [9.624, 7.906, 7.658], [10.148, 9.542, 11.334], [2.184, 7.178, 12.597], [4.813, 4.103, 13.092], [4.924, 9.972, 10.503], [0.422, 7.996, 5.292], [2.54, 0.566, 10.317], [6.638, 6.014, 10.763], [5.33, 6.271, 9.851], [3.931, 3.467, 7.202], [6.352, 2.299, 7.302], [4.395, 0.877, 6.391], [0.125, 0.099, 5.234], [2.744, 9.601, 5.441], [1.738, 2.112, 16.211], [2.231, 0.431, 11.895], [9.46, 7.758, 6.022], [-0.107, 5.979, 13.136], [7.792, 2.586, 6.648], [8.871, 6.288, 5.802], [4.696, 8.275, 12.563], [5.589, 3.669, 14.437], [7.974, 4.883, 12.699], [8.246, 1.367, 5.659], [4.963, 9.81, 12.129], [8.867, 2.793, 7.86], [3.482, 3.234, 12.956], [2.251, 5.004, 8.733], [7.91, 5.144, 8.183], [0.645, 6.915, 12.049], [3.472, 9.816, 8.214], [10.346, 9.513, 9.721], [7.489, 3.069, 15.042], [7.88, 7.016, 18.206], [0.926, 8.802, 23.721], [5.418, 7.088, 17.974], [7.825, 0.15, 18.152], [5.136, 1.777, 19.822], [2.625, 5.385, 20.029], [6.168, 5.304, 23.724], [2.579, 8.815, 20.042], [0.086, 3.588, 17.868], [1.24, 7.052, 21.904], [8.984, 8.807, 23.671], [8.98, 5.312, 23.678], [7.197, 8.862, 16.395], [2.435, 0.019, 18.097], [5.021, 0.055, 23.292], [3.771, 3.562, 21.711], [7.613, 5.308, 22.202], [7.9, 1.794, 20.058], [3.997, 7.054, 19.558], [3.77, 0.055, 21.706], [6.496, 3.557, 21.908], [6.614, 5.256, 18.32], [6.495, 0.056, 21.908], [2.586, 7.163, 18.073], [3.726, 5.314, 23.669], [7.893, 5.248, 20.034], [1.29, 5.209, 16.238], [5.025, 3.556, 23.295], [3.937, 0.053, 19.586], [6.495, 7.056, 21.91], [4.037, 3.57, 19.627], [1.244, 0.055, 21.904], [9.023, 0.056, 21.718], [8.982, 1.806, 23.672], [6.169, 8.806, 23.724], [1.241, 3.558, 21.898], [2.358, 8.804, 22.188], [3.728, 8.807, 23.661], [9.239, 0.045, 19.628], [1.29, 8.792, 18.416], [-0.222, 0.054, 23.299], [9.022, 3.558, 21.719], [5.02, 7.055, 23.296], [8.57, 10.09, 14.359], [-0.221, 3.555, 23.299], [5.142, 5.314, 19.767], [-0.224, 7.053, 23.302], [-0.083, 8.852, 19.873], [0.925, 5.301, 23.722], [7.87, 8.839, 20.04], [0.925, 1.808, 23.715], [7.846, 3.496, 18.093], [2.633, 1.798, 20.004], [9.238, 3.509, 19.534], [2.361, 5.306, 22.19], [7.611, 8.806, 22.2], [3.728, 1.807, 23.66], [1.488, 1.904, 18.202], [6.169, 1.806, 23.719], [6.802, 5.291, 16.25], [2.622, 3.63, 18.212], [7.613, 1.806, 22.198], [9.256, 7.007, 19.626], [2.36, 1.807, 22.186], [-0.109, 5.272, 19.746], [-0.089, 1.683, 19.521], [9.023, 7.053, 21.718], [0.095, 7.116, 18.0], [1.35, 5.347, 18.301], [6.576, 8.767, 18.435], [3.77, 7.054, 21.708], [1.047, 3.802, 13.821], [3.798, 3.204, 15.924], [7.732, 1.923, 13.45], [9.674, 7.248, 16.057], [5.325, 3.508, 17.957], [3.109, 6.152, 15.565], [5.286, 0.027, 17.99], [8.616, 0.188, 16.235], [6.882, 1.576, 16.232], [9.326, 2.082, 15.765], [3.633, 0.115, 12.673], [8.214, 6.932, 14.372], [5.091, 8.808, 19.85], [0.369, 3.472, 15.655], [8.914, -0.01, 11.814], [6.552, 7.126, 15.583], [6.506, 1.825, 18.288], [4.417, 9.488, 16.181]]}, "run_times": ["melt and quench of 2 cells with the learned potential PET-MAD, 64 runs (162 atoms): 2,588 to 4,811 s each on 4 vCPUs (AMD EPYC, Intel Xeon).", "r²SCAN relaxation, 127 runs (162 atoms): 123 to 1,212 s each on 16 vCPUs (AMD EPYC, Intel Xeon).", "HSE06 single point, 3 runs (162 atoms): 427 to 565 s each on 16 vCPUs (AMD EPYC)."]}